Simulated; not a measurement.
{"formula": "BaGa2Te4", "space_group": "I422", "property": "Bader charges", "method": {"name": "r²SCAN+rVV10, with Bader's analysis of the density", "program": "our DFT code", "known_error": "In our tests on over 100 crystals, our DFT code's and VASP's mean charges of an element differed by 0.01 e in the median, and by about 0.3 e at most, in perchlorates, where our DFT code's match a calculation with all the electrons."}, "notes": ["A Bader charge is not an oxidation state: in a salt it's usually smaller, and in an alloy it also counts how the atoms share the space.", "Our own script averages the atoms' charges, and gives any maximum of the density on a bond between two like atoms of a non-metal or metalloid to those atoms.", "The values leave out spin–orbit coupling.", "The remaining notes are on the crystal's structure and ground state.", "Without spin–orbit coupling, a narrow gap in r²SCAN+rVV10 of a compound of Sb, Te, Hg or Tl can be too wide as well as too narrow.", "With spin–orbit coupling a gap in r²SCAN+rVV10 is usually too narrow, so it needn't be nearer the real one than the gap without."], "caution": "The crystal's structure or ground state is in some doubt; see the notes after the results.", "values": {"mean_charges_e": {"Ba": 1.44, "Ga": 0.71, "Te": -0.72}, "mean_basin_volumes_Å3": {"Ba": 29.1, "Ga": 16.9, "Te": 44.0}}, "structure": {"cell": {"a": 8.509, "c": 6.719}, "sites": [["Ba", "2a", 0, 0, 0], ["Ga", "4c", 0, 0.5, 0], ["Te", "8j", 0.1691, 0.6691, 0.25]], "relaxed_in": "r²SCAN+rVV10", "starting_structure": "a calculated one from the Materials Project"}, "ground_state": {"method": "r²SCAN+rVV10", "program": "our DFT code", "energy_above_hull_meV_per_atom": 7, "magnetic_order": "none"}, "notes_on_the_results": {"notes": ["The remaining notes are on the crystal's structure and ground state.", "The crystal lies 7 meV per atom above another structure of this formula, one built by analogy with a form of BaAl₂Te₄, in space group P4/nbm."]}, "run_times": {"this_property": ["Our DFT code, r²SCAN+rVV10 single point with Bader charges (7 atoms, 192 k-points): 22 s on 4 vCPUs (AMD EPYC)."]}}